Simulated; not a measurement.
{"formula": "YRuO4", "space_group": "P2_1/c", "property": "surface energy and band edges", "of": {"face": "(0 0 1)", "termination": "O, with Y at 0.36 Å beneath it as cut"}, "method": {"name": "r²SCAN on a slab, with HSE06 for the band edges that are marked so", "program": "dft", "known_error": "Magnets with a gap are untested, and on ten faces of other crystals ionisation energies were on average 0.8 eV too low in r²SCAN and 0.4 eV off in HSE06, and up to 1.7 and 1.1 too low."}, "notes": ["The slab was started in the crystal's magnetic order, and no other was tried at the face.", "The moments are sizes, for each element's outermost atoms, however deep those lie. Each is within a sphere whose radius is about 0.4 of its atom's shortest bond, so a change in that bond at the face changes the value by that alone.", "The cut breaks 10.1 Y–O (2.22 to 2.48 Å) and 5.1 Ru–O (1.93 Å) bonds per nm², for the two new faces together.", "The slab's atoms weren't shaken in DFT, so any distortion that orders the orbitals at the face may have been missed. In our tests with a U on six faces whose ions have a choice of orbitals, shaking lowered two surface energies, by 12 and 23%.", "The slab is bare and stoichiometric. A learned potential (PET-OMat) chose its cut and starting positions, from which r²SCAN relaxed it, with its middle held. A reconstruction may have been missed.", "The remaining notes are on the crystal's structure and ground state.", "r²SCAN can choose the wrong magnetic order, or give one to a crystal that really has none."], "caution": "The crystal's structure or ground state is in some doubt; see the notes after the results.", "structure": {"cell": {"a": 7.444, "b": 5.297, "c": 7.377, "beta": 99.27}, "sites": [["Y", "4e", 0.1546, 0.218, 0.3945], ["Ru", "4e", 0.3365, 0.7286, 0.1975], ["O", "4e", 0.1113, 0.5184, 0.1746], ["O", "4e", 0.1833, 0.0046, 0.1221], ["O", "4e", 0.3309, 0.6351, 0.9436], ["O", "4e", 0.4373, 0.0997, 0.8017]], "relaxed_in": "r²SCAN", "starting_structure": "a calculated one from the Alexandria database", "slab": {"atoms": 144, "thickness_A": 21.8, "surface_cell": {"a": 5.3, "b": 14.89, "gamma": 90.0}}}, "values": {"surface_energy_J_per_m2": 1.24, "ionisation_energy_eV": 5.27, "electron_affinity_eV": 4.47, "ionisation_energy_hse06_eV": 6.11, "electron_affinity_hse06_eV": 4.22, "gap_at_face_eV": 0.8, "tensile_surface_stress_averaged_over_directions_N_per_m": 0.9, "outer_atoms_move_out_from_slab_middle_A": {"O": -0.03}, "moment_within_spheres_of_topmost_atoms_μB": {"Ru": 1.21}, "their_moment_within_spheres_in_the_crystal_μB": {"Ru": 1.37}}, "ground_state": {"method": "r²SCAN", "program": "dft", "energy_above_hull_meV_per_atom": 0, "magnetic_order": "antiferromagnetic"}, "notes_on_the_results": {"notes": ["Another cut of this face gives 1.4 J/m².", "The remaining notes are on the crystal's structure and ground state.", "Without a U, the gap in r²SCAN of a compound with moments on an open d shell can be several times too narrow.", "The ground state leaves out spin–orbit coupling, which is strong on Ru, and can change or remove the moments, and with them the order and any gap."]}, "run_times": {"this_property": ["The learned potential PET-OMat, first guess at the structure, which DFT may not use (48 atoms): 14 s on 4 vCPUs (AMD EPYC).", "The learned potential PET-OMat, screening and relaxations of candidate slabs, 4 runs: from 2.8 min (at most 96 atoms, 1 face) to 22 min (at most 200 atoms, 10 faces) on 16 vCPUs (AMD EPYC), summing to 36 min.", "r²SCAN relaxation in a fixed cell, 14 runs (spin-polarised, cell with vacuum): from 1.8 min (48 atoms, 15 k-points, 12 steps) to 8.5 min (96 atoms, 35 k-points, 8 steps) on 16 vCPUs (AMD EPYC), summing to 69 min.", "r²SCAN single point, 21 runs (spin-polarised): from 25 s (48 atoms, 60 k-points) to 13 min (96 atoms, 88 k-points, cell with vacuum) on 16 vCPUs (AMD EPYC), summing to 65 min.", "HSE06 single point with band energies (48 atoms, 12 k-points, bands at 1 k-point, spin-polarised): 53 s on 32 vCPUs (AMD EPYC).", "r²SCAN single point with band energies, 6 runs (spin-polarised): from 11 s (48 atoms, 12 k-points, bands at 1 k-point) to 9.8 min (144 atoms, 12 k-points, bands at 18 k-points, cell with vacuum) on 16 vCPUs (AMD EPYC), summing to 33 min.", "HSE06 single point, 6 runs (spin-polarised, cell with vacuum): from 6.5 min (48 atoms, 12 k-points) to 30 min (96 atoms, 8 k-points) on 16 vCPUs (AMD EPYC), summing to 97 min.", "Together these used 81 vCPU-hours.", "These runs were for 6 cuts of its faces together."]}}